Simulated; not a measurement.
{"series": "recombinative desorption, as the crystal changes (reaction: Cl* + H* → HCl(g); face: (10-10); cover of the other sites: none; site: two bonded surface atoms)", "what_changes": "the crystal", "about": "These values are gathered from the members' own records, and the series may have further members that aren't given here. A pair of members is compared in the methods that have both. The methods disagree on it if two put it in opposite orders, each by more than any stated margin, and it's otherwise too close to tell if one is within that margin. Signs are counted likewise. A percentage is null where the mean size is within the margin. Agreement between methods doesn't show that they're right.", "quantities": [{"quantity": "the largest rise on the whole way from the reactants to the products, any desorption included, in eV", "methods_and_checks": ["Plane-wave PAW DFT on slabs in the DFT code, with no zero-point terms. A learned potential proposed the structures, r²SCAN+rVV10 converged them, and any other method is a single point on those. This sort of step missed our check against measurements. Against 6 measured barriers to the desorption of H₂ from Si, Ge and diamond, and of HCl and HBr from Ge, with zero-point terms added and the lowest of our mechanisms for each, r²SCAN+rVV10 was off by 0.33 eV on average (15% of their mean size), and too high in 4. On the same structures the error was 0.34 eV (15%) in HSE06-D3(BJ), 0.43 eV (19%) in rev-vdW-DF2, 0.49 eV (21%) in RPBE. Of 8 differences over 0.3 eV between those cases, r²SCAN+rVV10 had the right sign in 8, and was off by 0.63 eV (39%) on average. Most of the references rest on desorption peaks with an assumed prefactor, and are uncertain by about 15%. The largest misses, on diamond, are each for one mechanism. RPBE has no dispersion term, so can put a state that dispersion binds, as it does a large adsorbed molecule, far too high. The methods' agreement is therefore also counted without it."], "members": [{"member": "AlN, at two bonded surface atoms (Al–Cl and N–H)", "note": "No saddle was found.", "r²SCAN+rVV10": 3.51, "HSE06-D3(BJ)": 3.59, "rev-vdW-DF2": 3.25, "RPBE": 2.89, "ωB97M-V": 3.51}, {"member": "GaN, at two bonded surface atoms (Ga–Cl and N–H)", "note": "No saddle was found.", "r²SCAN+rVV10": 3.18, "HSE06-D3(BJ)": 3.26, "rev-vdW-DF2": 2.89, "RPBE": 2.52, "ωB97M-V": 3.22}, {"member": "InN, at two bonded surface atoms (In–Cl and N–H)", "note": "No saddle was found.", "r²SCAN+rVV10": 3.28, "HSE06-D3(BJ)": 3.4, "rev-vdW-DF2": 2.96, "RPBE": 2.67}], "agreement": {"margin": 0.03, "all methods but RPBE": {"on_each_member's_sign": {"agree": 3, "disagree": 0}, "on_each_pair's_order": {"agree": 3, "disagree": 0}}, "all methods": {"on_each_member's_sign": {"agree": 3, "disagree": 0}, "on_each_pair's_order": {"agree": 3, "disagree": 0}}, "HSE06-D3(BJ) against r²SCAN+rVV10": {"on_each_member's_sign": {"agree": 3, "disagree": 0}, "on_each_pair's_order": {"agree": 3, "disagree": 0}, "mean_difference": 0.0933, "mean_absolute_difference_as_percent_of_the_mean_size": 2.8, "mean_absolute_difference_in_changes_between_members_as_percent_of_their_mean_size": 12.1}, "rev-vdW-DF2 against r²SCAN+rVV10": {"on_each_member's_sign": {"agree": 3, "disagree": 0}, "on_each_pair's_order": {"agree": 3, "disagree": 0}, "mean_difference": -0.29, "mean_absolute_difference_as_percent_of_the_mean_size": 8.7, "mean_absolute_difference_in_changes_between_members_as_percent_of_their_mean_size": 18.2}, "ωB97M-V against r²SCAN+rVV10": {"on_each_member's_sign": {"agree": 2, "disagree": 0}, "on_each_pair's_order": {"agree": 1, "disagree": 0}, "mean_difference": 0.02, "mean_absolute_difference_as_percent_of_the_mean_size": 0.6, "mean_absolute_difference_in_changes_between_members_as_percent_of_their_mean_size": 12.1}, "RPBE against r²SCAN+rVV10": {"on_each_member's_sign": {"agree": 3, "disagree": 0}, "on_each_pair's_order": {"agree": 3, "disagree": 0}, "mean_difference": -0.63, "mean_absolute_difference_as_percent_of_the_mean_size": 19.0, "mean_absolute_difference_in_changes_between_members_as_percent_of_their_mean_size": 15.2}}}, {"quantity": "the reaction energy, in eV", "methods_and_checks": ["Plane-wave PAW DFT on slabs in the DFT code, with no zero-point terms. A learned potential proposed the structures, r²SCAN+rVV10 converged them, and any other method is a single point on those. This sort of step missed our check against measurements. Against 6 measured barriers to the desorption of H₂ from Si, Ge and diamond, and of HCl and HBr from Ge, with zero-point terms added and the lowest of our mechanisms for each, r²SCAN+rVV10 was off by 0.33 eV on average (15% of their mean size), and too high in 4. On the same structures the error was 0.34 eV (15%) in HSE06-D3(BJ), 0.43 eV (19%) in rev-vdW-DF2, 0.49 eV (21%) in RPBE. Of 8 differences over 0.3 eV between those cases, r²SCAN+rVV10 had the right sign in 8, and was off by 0.63 eV (39%) on average. Most of the references rest on desorption peaks with an assumed prefactor, and are uncertain by about 15%. The largest misses, on diamond, are each for one mechanism. RPBE has no dispersion term, so can put a state that dispersion binds, as it does a large adsorbed molecule, far too high. The methods' agreement is therefore also counted without it."], "members": [{"member": "AlN, at two bonded surface atoms (Al–Cl and N–H)", "r²SCAN+rVV10": 3.51, "HSE06-D3(BJ)": 3.59, "rev-vdW-DF2": 3.25, "RPBE": 2.89, "ωB97M-V": 3.51}, {"member": "GaN, at two bonded surface atoms (Ga–Cl and N–H)", "r²SCAN+rVV10": 3.18, "HSE06-D3(BJ)": 3.26, "rev-vdW-DF2": 2.89, "RPBE": 2.52, "ωB97M-V": 3.22}, {"member": "InN, at two bonded surface atoms (In–Cl and N–H)", "r²SCAN+rVV10": 3.28, "HSE06-D3(BJ)": 3.4, "rev-vdW-DF2": 2.96, "RPBE": 2.67}], "agreement": {"margin": 0.03, "all methods but RPBE": {"on_each_member's_sign": {"agree": 3, "disagree": 0}, "on_each_pair's_order": {"agree": 3, "disagree": 0}}, "all methods": {"on_each_member's_sign": {"agree": 3, "disagree": 0}, "on_each_pair's_order": {"agree": 3, "disagree": 0}}, "HSE06-D3(BJ) against r²SCAN+rVV10": {"on_each_member's_sign": {"agree": 3, "disagree": 0}, "on_each_pair's_order": {"agree": 3, "disagree": 0}, "mean_difference": 0.0933, "mean_absolute_difference_as_percent_of_the_mean_size": 2.8, "mean_absolute_difference_in_changes_between_members_as_percent_of_their_mean_size": 12.1}, "rev-vdW-DF2 against r²SCAN+rVV10": {"on_each_member's_sign": {"agree": 3, "disagree": 0}, "on_each_pair's_order": {"agree": 3, "disagree": 0}, "mean_difference": -0.29, "mean_absolute_difference_as_percent_of_the_mean_size": 8.7, "mean_absolute_difference_in_changes_between_members_as_percent_of_their_mean_size": 18.2}, "ωB97M-V against r²SCAN+rVV10": {"on_each_member's_sign": {"agree": 2, "disagree": 0}, "on_each_pair's_order": {"agree": 1, "disagree": 0}, "mean_difference": 0.02, "mean_absolute_difference_as_percent_of_the_mean_size": 0.6, "mean_absolute_difference_in_changes_between_members_as_percent_of_their_mean_size": 12.1}, "RPBE against r²SCAN+rVV10": {"on_each_member's_sign": {"agree": 3, "disagree": 0}, "on_each_pair's_order": {"agree": 3, "disagree": 0}, "mean_difference": -0.63, "mean_absolute_difference_as_percent_of_the_mean_size": 19.0, "mean_absolute_difference_in_changes_between_members_as_percent_of_their_mean_size": 15.2}}}]}